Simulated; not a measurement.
{"formula": "Nb3Co5B2", "space_group": "P4/mbm", "property": "Bader charges", "method": {"name": "r²SCAN, with Bader's analysis of the density", "program": "our DFT code", "known_error": "In our tests on over 100 crystals, our DFT code's and VASP's mean charges of an element differed by 0.01 e in the median, and by about 0.3 e at most, in perchlorates, where our DFT code's match a calculation with all the electrons."}, "notes": ["Sites are numbered by element in the order of the structure's list, and are given only where an element's atoms differ by 0.05 e or more.", "A Bader charge is not an oxidation state: in a salt it's usually smaller, and in an alloy it also counts how the atoms share the space.", "Our own script averages the atoms' charges, and gives any maximum of the density on a bond between two like atoms of a non-metal or metalloid to those atoms.", "Electrons between the atoms, as in an electride, count as an atom's unless the density has a maximum there.", "The remaining notes are on the crystal's structure and ground state.", "r²SCAN puts the magnetic metals Cr, Fe and Co too low in energy beside many of their compounds, so one that has been made can seem unstable, most of all where that element is among its competing phases.", "r²SCAN can give a metal moments that are too large, or that the real one lacks, and can choose the wrong order."], "caution": "The crystal's structure or ground state is in some doubt; see the notes after the results.", "values": {"mean_charges_e": {"Nb": 1.14, "Co": -0.44, "B": -0.61}, "charges_of_unlike_sites_e": {"Nb1": 1.0, "Nb2": 1.21, "Co1": -0.25, "Co2": -0.49}, "mean_basin_volumes_Å3": {"Nb": 13.2, "Co": 11.9, "B": 8.3}}, "structure": {"cell": {"a": 8.859, "c": 2.95}, "sites": [["Nb", "2a", 0, 0, 0], ["Nb", "4g", 0.1767, 0.6767, 0], ["Co", "2c", 0, 0.5, 0.5], ["Co", "8j", 0.0673, 0.2244, 0.5], ["B", "4g", 0.3815, 0.8815, 0]], "relaxed_in": "r²SCAN", "starting_structure": "a calculated one from the Materials Cloud three-dimensional crystals database, as copied in the data set Massive Atomic Diversity"}, "ground_state": {"method": "r²SCAN", "program": "our DFT code", "energy_above_hull_meV_per_atom": 56, "magnetic_order": "ferromagnetic", "kind_of_order_is_decided_in_this_method": false}, "notes_on_the_results": {"notes": ["The remaining notes are on the crystal's structure and ground state.", "The magnetic order is undecided, since the lowest states are too close to rank with confidence."]}, "run_times": {"this_property": ["Our DFT code, r²SCAN single point with Bader charges (20 atoms, 384 k-points, spin-polarised): 77 s on 16 vCPUs (AMD EPYC)."]}}